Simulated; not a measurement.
{"formula": "Sr6Mg7H26", "space_group": "C2/m", "property": "lattice thermal conductivity", "of": {"temperature_K": 300}, "method": {"name": "harmonic phonons by finite displacements in r²SCAN", "program": "Our DFT code for the forces and phonopy 4.13 for the interpolation, with our own scripts for the force constants and sums", "known_error": "In our tests of r²SCAN, 11 of 136 crystals with a measured structure had an imaginary mode, and in 7 crystals whose lowest mode was at 20i to 73i cm⁻¹, VASP's lay within 9 cm⁻¹ of it."}, "notes": ["Wavevectors q are in the reciprocal axes of the conventional cell.", "The remaining notes are on the crystal's structure and ground state.", "The measured crystal that matches it was made under high pressure, and may be only metastable at normal pressure.", "The gap in r²SCAN is typically 20 to 30% too narrow, by our tests."], "values": {"conductivity_W_per_m_K": null}, "structure": {"cell": {"a": 18.14, "b": 5.618, "c": 11.549, "beta": 128.45}, "sites": [["Sr", "4i", 0.1443, 0, 0.4064], ["Sr", "4i", 0.1598, 0, 0.9018], ["Sr", "4i", 0.3512, 0, 0.8455], ["Mg", "2a", 0, 0, 0], ["Mg", "4h", 0, 0.2441, 0.5], ["Mg", "4i", 0.2783, 0, 0.2901], ["Mg", "4i", 0.4844, 0, 0.2207], ["H", "4i", 0.0931, 0, 0.5771], ["H", "4i", 0.1291, 0, 0.1684], ["H", "4i", 0.3503, 0, 0.0763], ["H", "4i", 0.3849, 0, 0.6708], ["H", "4i", 0.4122, 0, 0.4231], ["H", "8j", 0.0124, 0.2264, 0.6789], ["H", "8j", 0.0263, 0.2535, 0.9162], ["H", "8j", 0.2452, 0.2588, 0.6193], ["H", "8j", 0.2483, 0.2662, 0.8537]], "relaxed_in": "r²SCAN", "starting_structure": "a calculated one from the Materials Project"}, "ground_state": {"method": "r²SCAN", "program": "our DFT code", "energy_above_hull_meV_per_atom": 3, "magnetic_order": "none"}, "notes_on_the_results": {"notes": ["No conductivity was calculated, since the Boltzmann equation needs every phonon to be real.", "There are imaginary modes at 4 of the 6 wavevectors that were calculated. The lowest calculated mode is 188i cm⁻¹ at the zone-boundary point q = (1, 0, 0). It has 83% of its kinetic energy on H. H moves furthest. So the crystal would distort at 0 K, unless zero-point motion prevents it. Heat can make such a structure stable, which harmonic phonons can't show."]}, "run_times": {"this_property": ["Our DFT code, r²SCAN single point (39 atoms, 24 k-points): 38 s on 4 vCPUs (Intel Xeon).", "Our DFT code, r²SCAN single point, 301 runs: from 5 s (39 atoms, 24 k-points) to 58 s (78 atoms, 12 k-points) on 16 vCPUs, summing to 2.1 h.", "Our DFT code, r²SCAN DFPT permittivity and Born charges with their ground state (39 atoms, 24 k-points, further k-points of its own for the field's response): 30 s on 16 vCPUs (Intel Xeon).", "phonopy, phonon spectrum and thermal properties from given force constants (39 atoms): 26 s on 4 vCPUs (AMD EPYC).", "phonopy, phonon density of states from given force constants (39 atoms): 10 s on 4 vCPUs (AMD EPYC).", "Together these used 33 vCPU-hours."]}}